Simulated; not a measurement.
{"formula": "Sc5Ru6Sb", "space_group": "Immm", "property": "band gap", "method": {"name": "HSE06, without phonons or spin–orbit coupling, but for the values that name the coupling", "program": "dft", "known_error": "In our tests HSE06 closed several narrow gaps, of up to 0.3 eV, and an optical one of 0.75 eV. A zero can also be false where the real crystal has a lower symmetry."}, "structure": {"cell": {"a": 4.505, "b": 6.4, "c": 13.509}, "sites": [["Sc", "2a", 0, 0, 0], ["Sc", "4i", 0, 0, 0.3365], ["Sc", "4j", 0.5, 0, 0.1683], ["Ru", "4h", 0, 0.2484, 0.5], ["Ru", "8l", 0, 0.2509, 0.165], ["Sb", "2d", 0.5, 0, 0.5]], "relaxed_in": "r²SCAN", "starting_structure": "a guess, made by putting other elements into another crystal's structure, and relaxing or resizing it with learned potentials"}, "values": {"band_gap_eV": 0.0, "band_gap_with_spin_orbit_eV": 0.0}, "ground_state": {"method": "r²SCAN", "program": "dft", "energy_above_hull_meV_per_atom": 0, "band_gap_eV": 0.0, "band_gap_with_spin_orbit_eV": 0.0, "magnetic_order": "none"}, "notes_on_the_results": {"notes": ["When HSE06 is made self-consistent with spin–orbit coupling, there is still no gap."]}, "run_times": {"this_property": ["HSE06 single point with band energies (12 atoms, 72 k-points, bands at 9 k-points): 36 s on 16 vCPUs (AMD EPYC).", "r²SCAN+SOC single point with band energies (12 atoms, 144 k-points, with a search for the band edges over many further k-points): 27 s on 16 vCPUs (AMD EPYC).", "HSE06+SOC single point with band energies (12 atoms, 72 k-points, bands at 1 k-point): 2.4 min on 32 vCPUs (AMD EPYC).", "Together these used 94 vCPU-minutes."]}}